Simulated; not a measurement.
{"formula": "Ca2LaIr", "space_group": "Cmcm", "property": "Bader charges", "method": {"name": "r²SCAN+rVV10, with Bader's analysis of the density", "program": "our DFT code", "known_error": "In our tests on over 100 crystals, our DFT code's and VASP's mean charges of an element differed by 0.01 e in the median, and by about 0.3 e at most, in perchlorates, where our DFT code's match a calculation with all the electrons."}, "notes": ["A Bader charge is not an oxidation state: in a salt it's usually smaller, and in an alloy it also counts how the atoms share the space.", "Our own script averages the atoms' charges, and gives any maximum of the density on a bond between two like atoms of a non-metal or metalloid to those atoms.", "Electrons between the atoms, as in an electride, count as an atom's unless the density has a maximum there.", "The values leave out spin–orbit coupling."], "values": {"mean_charges_e": {"Ca": 1.08, "La": 0.48, "Ir": -2.63}, "mean_basin_volumes_Å3": {"Ca": 19.9, "La": 40.5, "Ir": 43.7}}, "structure": {"cell": {"a": 3.999, "b": 13.057, "c": 9.512}, "sites": [["Ca", "8f", 0, 0.1533, 0.0712], ["La", "4c", 0, 0.4142, 0.25], ["Ir", "4c", 0, 0.7724, 0.25]], "relaxed_in": "r²SCAN+rVV10", "starting_structure": "a calculated one from the Open Quantum Materials Database"}, "ground_state": {"method": "r²SCAN+rVV10", "program": "our DFT code", "energy_above_hull_meV_per_atom": 7, "magnetic_order": "none"}, "run_times": {"this_property": ["Our DFT code, r²SCAN+rVV10 single point with Bader charges (8 atoms, 432 k-points): 14 s on 16 vCPUs (AMD EPYC)."]}}